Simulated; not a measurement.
{"formula": "V2MnNiIr2Al2", "space_group": "P-4m2", "property": "plasma frequency and Fermi velocity", "method": {"name": "r²SCAN", "program": "The DFT code and BoltzTraP2 26.3.1", "known_error": "In our tests on 28 metals, its plasma frequencies missed the measured ones by 13% in the median and were mostly too high, most of all in the magnets Fe and FeSn, at 1.7 and 2.6 times the measured."}, "notes": ["BoltzTraP2 interpolated the bands from 189 irreducible k-points. The sums over the Fermi surface are at 300 K, without spin–orbit coupling. The plasma frequency is Drude's, unscreened. All electrons are taken to have one mean free path λ, which isn't calculated. Correlations that make electrons heavier are left out.", "These are the figures of the magnetic order that is given, and can change much with that order.", "The remaining notes are on the crystal's structure and ground state.", "r²SCAN can give a metal moments that are too large, or that the real one lacks, and can choose the wrong order."], "structure": {"cell": {"a": 4.115, "c": 6.258}, "sites": [["V", "2g", 0, 0.5, 0.2404], ["Mn", "1a", 0, 0, 0], ["Ni", "1c", 0.5, 0.5, 0.5], ["Ir", "1b", 0.5, 0.5, 0], ["Ir", "1d", 0, 0, 0.5], ["Al", "2g", 0, 0.5, 0.7384]], "relaxed_in": "r²SCAN", "starting_structure": "a calculated one from the Open Quantum Materials Database"}, "values": {"plasma_frequency_eV": 3.79, "rms_fermi_velocity_1e5_m_per_s": 3.41, "resistivity_times_mean_free_path_1e-16_ohm_m2": 12.4, "lowest_plasma_frequency_eV": 3.31, "highest_plasma_frequency_eV": 4.6, "resistivity_times_mean_free_path_along_best_axis_1e-16_ohm_m2": 9.6, "resistivity_times_mean_free_path_along_worst_axis_1e-16_ohm_m2": 14.5, "spin_polarisation_of_current_percent": -7}, "ground_state": {"method": "r²SCAN", "program": "dft", "energy_above_hull_meV_per_atom": 91, "magnetic_order": "ferrimagnetic"}, "notes_on_the_results": {"notes": ["The plasma frequency is 3.31 eV in the ab plane and 4.60 along c, with a root mean square of 3.79.", "The resistivity times λ is 14.5 × 10⁻¹⁶ Ω m² in the ab plane and 9.60 along c, with a harmonic mean of 12.4.", "The mean plasma frequency is 2.59 eV for the majority spin and 2.77 eV for the minority spin, which add in squares. In these sums the two spins have 0.35 and 0.28 states per eV and atom, with root-mean-square velocities of 3.11 and 3.76 × 10⁵ m/s. With one relaxation time, the current's spin polarisation is 7%, in favour of the minority spin."]}, "run_times": {"this_property": ["r²SCAN single point with band energies, 3 runs (8 atoms, 810 k-points, spin-polarised): from 15 s (bands at 75 k-points) to 25 s (bands at 320 k-points) on 16 vCPUs (AMD EPYC), summing to 58 s.", "BoltzTraP2, band interpolation and Boltzmann transport, 2 runs (8 atoms, 14 bands): 6 s (75 irreducible k-points) and 6 s (189 irreducible k-points) on 4 vCPUs (AMD EPYC).", "Together these used 16 vCPU-minutes."]}}